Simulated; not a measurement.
{"formula": "SrPt3Al2", "space_group": "P6/mmm", "property": "plasma frequency and Fermi velocity", "method": {"name": "r²SCAN", "program": "The DFT code and BoltzTraP2 26.3.1", "known_error": "In our tests on 28 metals, its plasma frequencies missed the measured ones by 13% in the median and were mostly too high, most of all in the magnets Fe and FeSn, at 1.7 and 2.6 times the measured."}, "notes": ["BoltzTraP2 interpolated the bands from 171 irreducible k-points. The sums over the Fermi surface are at 300 K, without spin–orbit coupling. The plasma frequency is Drude's, unscreened. All electrons are taken to have one mean free path λ, which isn't calculated. Correlations that make electrons heavier are left out."], "values": {"plasma_frequency_eV": 5.7, "rms_fermi_velocity_1e5_m_per_s": 9.79, "resistivity_times_mean_free_path_1e-16_ohm_m2": 16.1, "lowest_plasma_frequency_eV": 3.36, "highest_plasma_frequency_eV": 8.66, "resistivity_times_mean_free_path_along_best_axis_1e-16_ohm_m2": 7.63, "resistivity_times_mean_free_path_along_worst_axis_1e-16_ohm_m2": 36.4}, "structure": {"cell": {"a": 5.69, "c": 3.902}, "sites": [["Sr", "1a", 0, 0, 0], ["Pt", "3g", 0.5, 0, 0.5], ["Al", "2c", "1/3", "2/3", 0]], "relaxed_in": "r²SCAN", "starting_structure": "a measured one from the Crystallography Open Database"}, "ground_state": {"method": "r²SCAN", "program": "dft", "energy_above_hull_meV_per_atom": 0, "magnetic_order": "none"}, "notes_on_the_results": {"notes": ["The plasma frequency is 3.36 eV in the ab plane and 8.66 along c, with a root mean square of 5.70.", "The resistivity times λ is 36.4 × 10⁻¹⁶ Ω m² in the ab plane and 7.63 along c, with a harmonic mean of 16.1."]}, "run_times": {"this_property": ["r²SCAN single point with band energies, 3 runs (6 atoms, 490 k-points): from 9 s (bands at 70 k-points) to 15 s (bands at 320 k-points) on 4 vCPUs (AMD EPYC), summing to 34 s.", "BoltzTraP2, band interpolation and Boltzmann transport, 2 runs (6 atoms, 6 bands): 11 s (70 irreducible k-points) and 12 s (171 irreducible k-points) on 4 vCPUs (AMD EPYC).", "Together these used 3.8 vCPU-minutes."]}}